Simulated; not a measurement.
{"film": "amorphous InGaZnO₄ of low density (5.24 g/cm³)", "defect": "one added H", "series": "Added H atoms in amorphous InGaZnO₄ of low density (5.24 g/cm³), from site to site", "method": "Plane-wave PAW DFT in our DFT code, at the one k-point (¼, ¼, ¼) and at the film's own fixed lattice. r²SCAN found the structures, with the middle of a smooth cutoff at 330 eV in the searches and then at 540 eV. HSE06, DD-PBE0 and HISS are single points at those structures, at 510 eV. DD-PBE0 has 1/ε∞ = 0.307 of exact exchange, by the film's calculated ε∞, and HISS is a double range-separated hybrid. An even number of electrons was relaxed without spin, and then tested for a lower magnetic state in r²SCAN, but in the hybrids only at saddles with a narrow gap. \"HSE06, relaxed\" is no single point, but has each structure converged again in HSE06. At each charge DFT relaxed starting structures about the site, and for a full shell that stayed there a learned potential proposed more. The lowest form at the site was taken, which needn't be the lowest in the cell. Where hops were searched, it then settled, step by step, into any lower minimum that it reaches with its electrons kept, either over less than 0.2 eV or, if that minimum is no hop away, by a way no higher than its lowest hop. Values are for the settled form unless they say otherwise. H was searched throughout one sphere, of radius 3.5 Å about an O, so its forms lie at different places. At +1 it's a hydroxyl. At −1 it was searched as H⁻ on metal, and separately as a hydroxyl beside two electrons that metals trap within 4.2 Å of the H, and a level takes the lower of those in each method unless it says otherwise. That second search mostly began by drawing two metals together as the O between them made way. It had no learned potential, hops or settling, so how fast its form arises is unknown, and charge 0 wasn't started from it. A hop moves an O or H by over 1.5 Å to another site, or changes what an H is bonded to. It keeps any trapped electrons at every minimum and saddle on its way, and in r²SCAN has a barrier back of at least 0.15 eV. Its barrier is r²SCAN's highest saddle over the start, with no zero-point energy or correction for images. Where it has several, those within 0.1 eV of that one were tested too, and some lower ones, as where its prefactor is large. Its rate adds the waiting time over any of them that lengthens the wait by a quarter or more in some method. An untested one may still be the slowest. A rate is along that one way, and counts no time in any minimum but the start. A hop's end may fall further. A single hop may be undone, so these aren't the activation energies of diffusion. Climbing-image nudged elastic bands (NEBs) ran towards the likeliest neighbouring minima. A saddle was sought at each hump, and any that converged was relaxed down both sides, until saddles, or NEBs with no hump, joined the two ends, or a few rounds had run. The lowest hops found are given, with each sort of end in turn. Rates are from harmonic transition-state theory with quantum modes and no thermal expansion, times Skodje and Truhlar's tunnelling factor for a parabolic barrier. A prefactor is one saddle's rate divided by exp(−barrier/kT), so it includes the zero-point energy, which the barrier leaves out. Every method's rate has r²SCAN's prefactor, in which any other mode within 15 cm⁻¹ of zero counts as 15. The modes are the whole cell's, at the lower cutoff. Structures and charges are r²SCAN's. In, Ga and Zn count as bonded to O within 2.65, 2.35 and 2.5 Å, and to H within 2.45, 2.2 and 2.25. A bond to O is broken or made if it passes that by 0.15 Å on both sides. Coordinates are in Å from the O, the vacant site, the H or the middle of two H.", "film's_making": "The film is modelled by 8 cubic, periodic and stoichiometric cells of 168 atoms, with no surface and no hydrogen of their own. A learned potential cooled each from a melt, at 10 K/ps from 1,900 to 700 K, in a swollen box that it then released, which left it less dense, with wider voids. r²SCAN relaxed the cells to zero pressure, though a cube keeps a shear stress of about 1 GPa, and aged them: it put a vacancy (neutral, and +2) or a proton at each O, or a hydride beside each metal atom, relaxed, undid that and relaxed again, and kept any form that was over 0.04 eV lower with no O–O or metal–metal bond. A wider search can still find lower ones. A sputtered or ALD film isn't made so, and its structure may differ.", "known_errors": "At 34 sites r²SCAN's search was repeated with twice the effort and another seed. Of their 50 lowest barriers, 37 stayed within 0.05 eV. The rest moved by a median of 24%, and three several-fold, mostly as the defect began in another form. At the full cutoff and with opposite finite differences, 12 hops' r²SCAN prefactors moved by 0.08 of a decade (root mean square; 20%), but the harmonic approximation itself wasn't tested. Converged again in cells eight times as large, in r²SCAN at the lower cutoff, 61 barriers moved by 0.10 eV (root mean square; 12% of their mean), and most where the defect rearranges the film widely. Nine more had saddles whose filled level lay over r²SCAN's conduction edge or within 0.3 eV of it, and at least four of those ionised. Even with their electrons kept at the defect, the nine fell by 25% on average (17% in HSE06 at those structures), and two by over 75%. At the same structures, 31 r²SCAN barriers differed in VASP by 0.05 eV (root mean square; 6%). Against the RPA at the same structures, 36 barriers of defects with H were on average 12% lower in r²SCAN, and 7 to 8% in HSE06 and DD-PBE0, while HISS's scattered by 12%. For 24 of bare vacancies, the root mean square difference was 5% in HSE06 and DD-PBE0, 10% in r²SCAN and 14% in HISS. ", "lab_check": "We found no measurement of single hops in a film, or of H⁻'s, so only H⁺'s long-range diffusion was tested. For H⁺ in crystalline In₂O₃, HSE06's diffusivity at 450 °C was 6 times the measured one, within our bar of 30 times, but its activation energy was 44% (0.21 eV) too high, which misses our bar of 25%. In amorphous InGaZnO₄, HSE06's diffusivity (a geometric mean of eight cells) was off from four measured ones by a factor of 12 (from the logarithms' root mean square), within the bar of 30, being about 12 times too low at 100 °C and 19 times too high at 400. Its activation energy was 54% (0.44 eV) over the slope through those four, which misses the bar of 25%, and the other methods' were 46 to 68% over. The search was widened after the first comparison, in which HSE06 had a factor of 14 and 61%. The four are from one study, by way of a later paper's figure, of films rich in H whose ratio we took to be 1:1:1, and don't lie on one line: deuterium's slope up to 200 °C is 0.89 eV, and H's from 300 °C is 1.29. In crystalline ZnO, where we set no bar as measured slopes disagree, HSE06's diffusivity at 300 °C was about 85 times two measured ones, which traps may lower. Models of films' anneals and transistors' drift that were built on like calculations have missed their tests against measurements.", "cell": {"atoms": "In24 Ga24 Zn24 O96", "side_Å": 13.11, "film's_density_g/cm³": 5.24}, "site": "cell 2, site 98, an O that was chosen at random, apart from its cell's others", "charges": [{"charge": "+1", "start": {"hydrogen_is": "a hydroxyl", "hydrogen": [{"nearest_O_Å": 0.967, "next_O_Å": 2.72, "between_those_O_Å": 3.22, "nearest_O's_metals": "In at 2.14 Å (6 O), In at 2.17 Å (5 O)", "Bader_charge_e": 0.57}]}, "search": "16 relaxations at neighbouring places, 49 NEBs and 56 saddles", "hops": [{"hop": "the proton moves to another O", "saddles_on_the_way": 1, "H_moves_Å": [2.25], "film's_change": {"furthest_move": "Zn by 0.98 Å", "move_over_0.5_Å": "1 Zn, 2 O and 1 In", "bonds_broken": "2 In–O and 2 Zn–O", "bonds_made": "3 Zn–O"}, "saddle": {"its_unstable_mode_moves_most": "H", "hydrogen": [{"nearest_O_Å": 1.226, "next_O_Å": 1.24, "between_those_O_Å": 2.45, "nearest_O's_metals": "Ga at 1.85 Å (4 O), Zn at 1.97 Å (4 O)", "Bader_charge_e": 0.62}], "atoms_within_3.5_Å_of_the_moving_H_xyz": "H 0.00 0.00 0.00; O -1.01 0.38 0.57; O 0.95 -0.67 -0.44; In -0.16 -2.23 0.50; Ga -1.09 2.23 0.50; O -1.42 -1.93 -1.22; In 0.57 -1.42 -2.38; O 0.59 -1.84 2.36; Zn -2.78 -0.13 1.26; Zn 2.89 -0.20 -1.00; Ga -2.22 -0.49 -2.16; O -2.56 1.22 -1.64; O -0.39 3.13 -0.95; O -0.72 -0.12 -3.23", "imaginary_wavenumber_cm⁻¹": 988}, "end": {"hydrogen_is": "a hydroxyl", "hydrogen": [{"nearest_O_Å": 0.968, "next_O_Å": 2.0, "between_those_O_Å": 2.78, "nearest_O's_metals": "Ga at 1.89 Å (4 O), Zn at 2.00 Å (4 O)", "Bader_charge_e": 0.58}]}, "end_over_the_start_eV": {"r²SCAN": 0.6, "HSE06": 0.5, "DD-PBE0": 0.47, "HISS": 0.43, "HSE06, relaxed": 0.48}, "barrier_eV": {"r²SCAN": 0.85, "HSE06": 0.71, "DD-PBE0": 0.67, "HISS": 0.57, "HSE06, relaxed": 0.7}, "barrier's_range_across_methods": {"eV": 0.28, "percent_of_their_mean": 40}, "zero-point_change_eV": -0.04, "rates": {"100 °C": {"prefactor_THz": 40.0, "log10_of_the_rate_per_second": {"r²SCAN": 2.1, "HSE06": 4.0, "DD-PBE0": 4.6, "HISS": 5.9, "HSE06, relaxed": 4.2}, "range_in_decades": 3.8, "H's_rate_over_D's": 5.3}, "250 °C": {"prefactor_THz": 15.0, "log10_of_the_rate_per_second": {"r²SCAN": 5.0, "HSE06": 6.4, "DD-PBE0": 6.8, "HISS": 7.7, "HSE06, relaxed": 6.5}, "range_in_decades": 2.7, "H's_rate_over_D's": 3.3}, "400 °C": {"prefactor_THz": 8.9, "log10_of_the_rate_per_second": {"r²SCAN": 6.6, "HSE06": 7.6, "DD-PBE0": 8.0, "HISS": 8.7, "HSE06, relaxed": 7.7}, "range_in_decades": 2.1, "H's_rate_over_D's": 2.5}}}, {"hop": "the proton moves to another O", "saddles_on_the_way": 2, "H_moves_Å": [3.7], "film's_change": {"furthest_move": "Zn by 1.20 Å", "move_over_0.5_Å": "2 Zn and 3 O", "bonds_broken": "2 In–O, 1 Ga–O and 2 Zn–O", "bonds_made": "1 Ga–O and 3 Zn–O"}, "saddle": {"its_unstable_mode_moves_most": "H", "hydrogen": [{"nearest_O_Å": 1.148, "next_O_Å": 1.34, "between_those_O_Å": 2.49, "nearest_O's_metals": "Ga at 1.96 Å (5 O), Ga at 1.97 Å (5 O), In at 2.40 Å (7 O)", "Bader_charge_e": 0.61}], "atoms_within_3.5_Å_of_the_moving_H_xyz": "H 0.00 0.00 0.00; O 0.94 -0.63 -0.18; O -1.04 0.78 0.34; Zn 0.42 2.16 -0.21; Ga 0.10 -2.31 0.44; In -2.01 0.78 -1.52; O -0.27 1.82 -1.94; O -1.69 -2.03 0.64; In 1.86 -0.13 1.98; O 1.70 1.84 1.25; O 0.53 -1.76 2.28; Ga 2.53 -0.78 -1.32; O -0.24 -2.75 -1.69; In -2.85 0.56 1.49; O -2.13 -0.97 -2.54", "imaginary_wavenumber_cm⁻¹": 710}, "end": {"hydrogen_is": "a hydroxyl", "hydrogen": [{"nearest_O_Å": 0.983, "next_O_Å": 1.87, "between_those_O_Å": 2.82, "nearest_O's_metals": "Ga at 1.92 Å (5 O), Ga at 2.05 Å (5 O), In at 2.50 Å (7 O)", "Bader_charge_e": 0.61}]}, "end_over_the_start_eV": {"r²SCAN": 0.74, "HSE06": 0.61, "DD-PBE0": 0.57, "HISS": 0.48, "HSE06, relaxed": 0.58}, "barrier_eV": {"r²SCAN": 0.96, "HSE06": 0.87, "DD-PBE0": 0.85, "HISS": 0.8, "HSE06, relaxed": 0.85}, "barrier's_range_across_methods": {"eV": 0.15, "percent_of_their_mean": 18}, "zero-point_change_eV": -0.05, "rates": {"100 °C": {"prefactor_THz": 64.0, "log10_of_the_rate_per_second": {"r²SCAN": 0.9, "HSE06": 2.1, "DD-PBE0": 2.3, "HISS": 3.0, "HSE06, relaxed": 2.3}, "range_in_decades": 2.1, "H's_rate_over_D's": 3.9}, "250 °C": {"prefactor_THz": 29.0, "log10_of_the_rate_per_second": {"r²SCAN": 4.3, "HSE06": 5.1, "DD-PBE0": 5.3, "HISS": 5.7, "HSE06, relaxed": 5.3}, "range_in_decades": 1.5, "H's_rate_over_D's": 2.7}, "400 °C": {"prefactor_THz": 18.0, "log10_of_the_rate_per_second": {"r²SCAN": 6.1, "HSE06": 6.8, "DD-PBE0": 6.9, "HISS": 7.3, "HSE06, relaxed": 6.9}, "range_in_decades": 1.1, "H's_rate_over_D's": 2.2}}}, {"hop": "the proton moves to another O", "saddles_on_the_way": 2, "H_moves_Å": [3.28], "film's_change": {"furthest_move": "In by 1.27 Å", "move_over_0.5_Å": "1 In, 3 Zn, 5 O and 1 Ga", "bonds_broken": "3 In–O, 1 Ga–O and 4 Zn–O", "bonds_made": "3 In–O and 4 Zn–O"}, "saddle": {"its_unstable_mode_moves_most": "H", "hydrogen": [{"nearest_O_Å": 1.075, "next_O_Å": 1.44, "between_those_O_Å": 2.46, "nearest_O's_metals": "Ga at 1.93 Å (4 O), Zn at 2.00 Å (4 O), In at 2.18 Å (7 O)", "Bader_charge_e": 0.63}], "atoms_within_3.5_Å_of_the_moving_H_xyz": "H 0.00 0.00 0.00; O 1.04 0.24 0.10; O -1.24 -0.15 -0.71; Zn 0.67 0.68 -1.81; Ga 1.21 2.11 0.56; In 1.91 -1.69 0.62; O 1.18 -2.05 -1.49; O 0.87 -0.97 2.60; O 0.84 2.51 -1.20; In -2.94 -0.70 0.34; O 0.05 2.37 1.91; O -2.00 -0.86 2.16; In -2.00 -0.63 -2.57; O -0.22 0.12 -3.36; O 0.53 -3.22 0.96", "imaginary_wavenumber_cm⁻¹": 133}, "end": {"hydrogen_is": "a hydroxyl", "hydrogen": [{"nearest_O_Å": 1.008, "next_O_Å": 1.59, "between_those_O_Å": 2.52, "nearest_O's_metals": "Ga at 1.94 Å (4 O), Zn at 2.03 Å (4 O), In at 2.23 Å (6 O)", "Bader_charge_e": 0.62}]}, "end_over_the_start_eV": {"r²SCAN": 0.59, "HSE06": 0.46, "DD-PBE0": 0.38, "HISS": 0.23, "HSE06, relaxed": 0.46}, "barrier_eV": {"r²SCAN": 0.99, "HSE06": 0.88, "DD-PBE0": 0.83, "HISS": 0.73, "HSE06, relaxed": 0.86}, "barrier's_range_across_methods": {"eV": 0.25, "percent_of_their_mean": 29}, "zero-point_change_eV": 0.02, "rates": {"100 °C": {"prefactor_THz": 3.7, "log10_of_the_rate_per_second": {"r²SCAN": -0.7, "HSE06": 0.8, "DD-PBE0": 1.4, "HISS": 2.7, "HSE06, relaxed": 1.0}, "range_in_decades": 3.4, "H's_rate_over_D's": 1.8}, "250 °C": {"prefactor_THz": 3.1, "log10_of_the_rate_per_second": {"r²SCAN": 3.0, "HSE06": 4.1, "DD-PBE0": 4.5, "HISS": 5.4, "HSE06, relaxed": 4.2}, "range_in_decades": 2.4, "H's_rate_over_D's": 1.6}, "400 °C": {"prefactor_THz": 2.6, "log10_of_the_rate_per_second": {"r²SCAN": 5.0, "HSE06": 5.9, "DD-PBE0": 6.2, "HISS": 6.9, "HSE06, relaxed": 6.0}, "range_in_decades": 1.9, "H's_rate_over_D's": 1.5}}}]}, {"charge": "−1", "start": {"hydrogen_is": "H on metal", "hydrogen": [{"nearest_O_Å": 2.742, "its_metals": "Zn at 1.64 Å (3 O), In at 1.96 Å (5 O)", "Bader_charge_e": -0.46}]}, "search": "22 relaxations at neighbouring places, 11 NEBs and 12 saddles", "ionising": "It can give electrons to the conduction band, as it becomes a hydroxyl. In r²SCAN the lowest such way found has its top 1.18 eV over the start. That is only an upper bound, and has no rate, since the band lies well over its true edge at this k-point.", "hops": [{"hop": "H moves among the metals", "saddles_on_the_way": 1, "H_moves_Å": [1.76], "film's_change": {"furthest_move": "O by 1.61 Å", "move_over_0.5_Å": "1 O", "bonds_broken": "1 Zn–O", "bonds_made": "1 Zn–O"}, "saddle": {"its_unstable_mode_moves_most": "H", "hydrogen": [{"nearest_O_Å": 2.417, "its_metals": "Zn at 1.65 Å (4 O)", "Bader_charge_e": -0.45}], "atoms_within_3.5_Å_of_the_moving_H_xyz": "H 0.00 0.00 0.00; Zn 0.25 0.46 1.56; Ga -2.27 -0.37 0.05; O -1.83 0.75 -1.39; In -0.33 2.18 -1.08; O -1.83 0.38 1.71; O 1.62 -1.11 1.80; O 0.98 2.49 0.45; O 2.37 -0.85 -1.38; Ga 2.71 -1.20 0.37; O 1.43 1.80 -2.30; O -2.47 -2.20 0.19", "imaginary_wavenumber_cm⁻¹": 115}, "end": {"hydrogen_is": "H on metal", "hydrogen": [{"nearest_O_Å": 2.509, "its_metals": "Ga at 1.67 Å (4 O), Zn at 2.11 Å (4 O)", "Bader_charge_e": -0.46}]}, "end_over_the_start_eV": {"r²SCAN": 0.23, "HSE06": 0.2, "DD-PBE0": 0.21, "HISS": 0.24, "HSE06, relaxed": 0.19}, "barrier_eV": {"r²SCAN": 0.39, "HSE06": 0.32, "DD-PBE0": 0.3, "HISS": 0.27, "HSE06, relaxed": 0.31}, "barrier's_range_across_methods": {"eV": 0.12, "percent_of_their_mean": 37}, "zero-point_change_eV": 0.0, "rates": {"100 °C": {"prefactor_THz": 3.0, "log10_of_the_rate_per_second": {"r²SCAN": 7.2, "HSE06": 8.2, "DD-PBE0": 8.4, "HISS": 8.8, "HSE06, relaxed": 8.2}, "range_in_decades": 1.6, "H's_rate_over_D's": 1.2}, "250 °C": {"prefactor_THz": 3.1, "log10_of_the_rate_per_second": {"r²SCAN": 8.7, "HSE06": 9.4, "DD-PBE0": 9.6, "HISS": 9.9, "HSE06, relaxed": 9.5}, "range_in_decades": 1.1, "H's_rate_over_D's": 1.1}, "400 °C": {"prefactor_THz": 3.1, "log10_of_the_rate_per_second": {"r²SCAN": 9.6, "HSE06": 10.1, "DD-PBE0": 10.2, "HISS": 10.5, "HSE06, relaxed": 10.1}, "range_in_decades": 0.9, "H's_rate_over_D's": 1.1}}, "notes": ["In HISS there is little or no barrier back, so the end wouldn't last."]}, {"hop": "H moves among the metals", "saddles_on_the_way": 1, "H_moves_Å": [4.62], "film's_change": {"furthest_move": "O by 1.60 Å", "move_over_0.5_Å": "1 O and 1 In", "bonds_broken": "1 In–O and 1 Zn–O", "bonds_made": "1 Zn–O"}, "saddle": {"its_unstable_mode_moves_most": "H", "hydrogen": [{"nearest_O_Å": 2.332, "its_metals": "In at 1.90 Å (4 O), Zn at 2.00 Å (3 O)", "Bader_charge_e": -0.42}], "atoms_within_3.5_Å_of_the_moving_H_xyz": "H 0.00 0.00 0.00; In 1.20 1.36 0.56; Zn 0.92 -1.70 0.50; O -0.89 -2.15 0.05; O 1.59 -0.38 1.70; O -1.01 1.46 -1.63; O 1.78 1.25 -1.42; In 0.45 0.27 -2.60; In -2.69 0.48 -1.19; O -0.77 -1.47 -2.83; O 0.36 3.30 0.46", "imaginary_wavenumber_cm⁻¹": 388}, "end": {"hydrogen_is": "H on metal", "hydrogen": [{"nearest_O_Å": 2.9, "its_metals": "In at 1.76 Å (4 O)", "Bader_charge_e": -0.37}]}, "end_over_the_start_eV": {"r²SCAN": -0.05, "HSE06": -0.18, "DD-PBE0": -0.21, "HISS": -0.29, "HSE06, relaxed": -0.2}, "barrier_eV": {"r²SCAN": 1.63, "HSE06": 1.58, "DD-PBE0": 1.57, "HISS": 1.56, "HSE06, relaxed": 1.59}, "barrier's_range_across_methods": {"eV": 0.07, "percent_of_their_mean": 4}, "zero-point_change_eV": 0.0, "rates": {"100 °C": {"prefactor_THz": 11.0, "log10_of_the_rate_per_second": {"HSE06": -8.4, "DD-PBE0": -8.1, "HISS": -8.0, "HSE06, relaxed": -8.4}, "range_in_decades": 0.4, "H's_rate_over_D's": 1.7}, "250 °C": {"prefactor_THz": 10.0, "log10_of_the_rate_per_second": {"HSE06": -2.2, "DD-PBE0": -2.1, "HISS": -2.0, "HSE06, relaxed": -2.3}, "range_in_decades": 0.3, "H's_rate_over_D's": 1.5}, "400 °C": {"prefactor_THz": 9.9, "log10_of_the_rate_per_second": {"HSE06": 1.1, "DD-PBE0": 1.3, "HISS": 1.3, "HSE06, relaxed": 1.1}, "range_in_decades": 0.2, "H's_rate_over_D's": 1.4}}, "notes": ["At the saddle, in r²SCAN, the highest filled level lies over the conduction edge or within 0.3 eV of it, so in a larger cell the band may take its electrons."]}]}], "note_on_the_runs": "A run of rough relaxations has up to four, with the time of all and the steps of the longest.", "run_times": ["rough r²SCAN relaxations of a search, in our DFT code, 10 runs (169 atoms): 152 to 475 s each on 8 vCPUs (AMD EPYC).", "rough r²SCAN bands, with their saddles and descents, in our DFT code, 60 runs (169 atoms): 155 to 2,326 s each on 8 vCPUs (AMD EPYC, Intel Xeon).", "r²SCAN saddle search and single point, in our DFT code, 6 runs (169 atoms): 324 to 576 s each on 8 vCPUs (AMD EPYC).", "single points in HSE06, DD-PBE0, HISS, with the search for lower states, in our DFT code, 8 runs (169 atoms): 40 to 102 s each on one H200.", "HSE06 saddle search and single point, in our DFT code, 4 runs (169 atoms): 28 to 40 s each on one H200.", "r²SCAN relaxation and single point, in our DFT code, 5 runs (169 atoms): 192 to 350 s each on 8 vCPUs (AMD EPYC, Intel Xeon).", "HSE06 relaxation and single point, in our DFT code, 5 runs (169 atoms): 21 to 37 s each on one H200.", "the whole cell's rough r²SCAN force constants, by finite differences, in our DFT code, 6 runs (169 atoms): 183 to 225 s each on one H200.", "single points in HSE06, DD-PBE0, HISS, with the search for lower states, in our DFT code, 2 runs (169 atoms): 41 to 54 s each on one H100.", "HSE06 saddle search and single point, in our DFT code (169 atoms): 31 s on one H100.", "the whole cell's rough r²SCAN force constants, by finite differences, in our DFT code (169 atoms): 215 s on one H100."]}